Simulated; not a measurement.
{"formula": "Na3Cr2ZrTe6", "space_group": "C2/m", "property": "electric field gradients and quadrupole couplings", "method": {"name": "r²SCAN+rVV10", "program": "dft", "known_error": "In our tests on 74 crystals, none a known magnet or with a U, 83 quadrupole couplings lay typically 10% from the measured ones, but small ones can be far off, and in four salts with nearly degenerate d orbitals Fe's Mössbauer splittings were mostly 1.6 to 3 times too large."}, "notes": ["The gradients are for atoms at rest. Vzz is the tensor's principal value of largest size. A coupling is the size of eQVzz/h, for the isotope's tabulated quadrupole moment Q (Stone, IAEA, INDC(NDS)-0833, 2021). A site's number counts its element's sites in the structure's order.", "Spin–orbit coupling is left out, which can move the gradients at and beside Te. In our tests it moved some heavy elements' by next to nothing, and Bi's in Bi₂Se₃ by over half.", "The gradients are those of the magnetic state, whose order, uneven filling of the orbitals or slight distortion can give a site a gradient or an asymmetry that the structure's symmetry forbids. Where it makes a site's atoms differ, the largest is given. An NQR line leaves out the hyperfine field of that order, which would split it.", "The remaining notes are on the crystal's structure and ground state.", "r²SCAN+rVV10 can give a metal moments that are too large, or that the real one lacks, and can choose the wrong order.", "r²SCAN puts the magnetic metals Cr, Fe and Co too low in energy beside many of their compounds, so this crystal's energy above the hull may be too high."], "caution": "Some of these results are doubtful; see the notes after them.", "values": {"sites": {"Na1": {"Vzz_1e21_V_per_m2": -0.27, "asymmetry": 0.19, "Vzz_axis": "at 16° to its shortest bond (to Te)", "isotope": "23Na", "quadrupole_coupling_size_MHz": 0.668, "highest_NQR_line_MHz": 0.336}, "Na2": {"Vzz_1e21_V_per_m2": -0.18, "asymmetry": 0.64, "Vzz_axis": "at 43° to its shortest bond (to Te)", "isotope": "23Na", "quadrupole_coupling_size_MHz": 0.461, "highest_NQR_line_MHz": 0.246}, "Cr": {"Vzz_1e21_V_per_m2": -0.25, "asymmetry": 0.96, "isotope": "53Cr", "quadrupole_coupling_size_MHz": 0.9, "highest_NQR_line_MHz": 0.514}, "Zr": {"Vzz_1e21_V_per_m2": 0.45, "asymmetry": 0.17, "isotope": "91Zr", "quadrupole_coupling_size_MHz": 1.91, "highest_NQR_line_MHz": 0.569}, "Te1": {"Vzz_1e21_V_per_m2": -9.69, "asymmetry": 0.46}, "Te2": {"Vzz_1e21_V_per_m2": -10.2, "asymmetry": 0.45}}}, "structure": {"cell": {"a": 7.146, "b": 12.367, "c": 7.753, "beta": 108.02}, "sites": [["Na", "2a", 0, 0, 0], ["Na", "4g", 0, 0.3368, 0], ["Cr", "4h", 0, 0.1671, 0.5], ["Zr", "2d", 0, 0.5, 0.5], ["Te", "4i", 0.2276, 0, 0.7132], ["Te", "8j", 0.2427, 0.3284, 0.7139]], "relaxed_in": "r²SCAN+rVV10", "starting_structure": "a calculated one from the Alexandria database"}, "ground_state": {"method": "r²SCAN+rVV10", "program": "dft", "energy_above_hull_meV_per_atom": 36, "magnetic_order": "ferromagnetic"}, "notes_on_the_results": {"notes": ["At Cr, Zr, Te1 and Te2, a coarser mesh of k-points may change the gradient by up to a quarter, or by 0.04 × 10²¹ V/m² where it is small.", "Where the asymmetry is near 1, Vzz's sign and axis say little.", "The remaining notes are on the crystal's structure and ground state.", "The ground state's Fermi level lies about 0.2 eV above a gap of about 0.4 eV, with 1 electron between them for every 12 atoms."]}, "run_times": {"this_property": ["r²SCAN+rVV10 single point with electric field gradients, 2 runs (12 atoms, spin-polarised): 43 s (294 k-points) and 2.9 min (648 k-points) on 16 vCPUs."]}}